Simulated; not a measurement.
{"formula": "BaCa3S4", "space_group": "P4/mmm", "property": "refractive index and optical absorption", "method": {"name": "r²SCAN+rVV10 by independent particles, moved to HSE06's gap, without excitons, local fields, phonons or spin–orbit coupling", "program": "dft", "known_error": "In our tests on 54 crystals with direct gaps over 1.2 eV, it missed the refractive index measured below the gap by 3% on average, while Abbe numbers were about a quarter too high, and absorption near the edge was often only half the measured."}, "notes": ["The onsets share the error of HSE06's gap. In our tests on 150 semiconductors to which it gave 1 to 4 eV, HSE06 missed the measured gap by 0.3 eV on average, and was up to about 1 eV too narrow in ionic ones.", "The remaining notes are on the crystal's structure and ground state.", "The gap in r²SCAN+rVV10 is typically 20 to 30% too narrow, by our tests."], "caution": "Some of these results are doubtful; see the notes after them.", "structure": {"cell": {"a": 4.19, "c": 11.715}, "sites": [["Ba", "1a", 0, 0, 0], ["Ca", "1b", 0, 0, 0.5], ["Ca", "2h", 0.5, 0.5, 0.2598], ["S", "1c", 0.5, 0.5, 0], ["S", "1d", 0.5, 0.5, 0.5], ["S", "2g", 0, 0, 0.2634]], "relaxed_in": "r²SCAN+rVV10", "starting_structure": "a calculated one from the Open Quantum Materials Database"}, "values": {"refractive_index_at_long_wavelengths": 2.13, "electronic_permittivity": 4.54, "refractive_index_at_589_nm": 2.22, "birefringence_at_long_wavelengths": 0.003, "birefringence_at_589_nm": 0.005, "abbe_number": 17, "onset_of_direct_absorption_at_1_per_μm_eV": 3.22, "onset_above_band_gap_eV": 0.07, "onset_of_direct_absorption_at_10_per_μm_eV": 4.27, "direct_absorption_at_589_nm_per_μm": 0, "efficiency_of_an_ideal_solar_cell_0.5_μm_thick_by_direct_absorption_percent": 2.6}, "ground_state": {"method": "r²SCAN+rVV10", "program": "dft", "energy_above_hull_meV_per_atom": 92, "magnetic_order": "none"}, "notes_on_the_results": {"notes": ["Every transition is moved up by 0.63 eV, which makes the least direct gap 3.15 eV, as in HSE06. That is also its band gap.", "The transition across r²SCAN+rVV10's least direct gap, at Γ, is weak: its Kane energy 2|p|²/m is 0.69 eV, as a mean over polarisations (1.0 across c and 0.00 along c). That is summed over the 2 transitions within about 0.03 eV of the lowest. The first transition at that point whose mean Kane energy is 1 eV or more lies 0.90 eV higher.", "The polarisations' onsets lie close together: their spread, from where one reaches 1 per μm to where all do, is 0.01 eV.", "Up to 10 eV, the mean ε₂, smoothed by 0.1 eV, has peaks of 6.6 at 7.1 eV and 7.1 at 8.2 eV.", "Sunlight (AM1.5G) offers 1.2 mA/cm² above the band gap of 3.15 eV, of which a film 500 nm thick on a mirror, with no reflection at its front, absorbs 1.0. With only the radiative loss of a perfect absorber with that gap, a film's efficiency would be 2.6%.", "Spin–orbit coupling, which is left out, narrows the least direct gap by 0.09 eV, and may move the onsets by as much."]}, "run_times": {"this_property": ["HSE06 single point with band energies (8 atoms, 50 k-points, bands at 2 k-points): 10 s on 16 vCPUs (AMD EPYC).", "r²SCAN+rVV10 single point with independent-particle optics (8 atoms, 100 k-points, 50-point k-mesh for the optics, 90 bands, k·p interpolation between the k-points): 37 s on 4 vCPUs (Intel Xeon).", "r²SCAN+rVV10 single point with independent-particle optics (8 atoms, 100 k-points, 1 k-point for the optics, 37 empty bands): 15 s on 4 vCPUs (Intel Xeon).", "Together these used 6.1 vCPU-minutes."]}}